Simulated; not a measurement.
{"formula": "Ti6Al2N", "space_group": "P-3m1", "property": "electric field gradients and quadrupole couplings", "method": {"name": "r²SCAN", "program": "dft", "known_error": "In our tests on 74 crystals, none a known magnet or with a U, 83 quadrupole couplings lay typically 10% from the measured ones, but small ones can be far off, and in four salts with nearly degenerate d orbitals Fe's Mössbauer splittings were mostly 1.6 to 3 times too large."}, "notes": ["The gradients are for atoms at rest. Vzz is the tensor's principal value of largest size. A coupling is the size of eQVzz/h, for the isotope's tabulated quadrupole moment Q (Stone, IAEA, INDC(NDS)-0833, 2021).", "The gradients are those of the magnetic state, whose order, uneven filling of the orbitals or slight distortion can give a site a gradient or an asymmetry that the structure's symmetry forbids. Where it makes a site's atoms differ, the largest is given. An NQR line leaves out the hyperfine field of that order, which would split it."], "caution": "Some of these results are doubtful; see the notes after them.", "values": {"sites": {"Ti": {"Vzz_1e21_V_per_m2": -4.9, "asymmetry": 0.6, "isotope": "49Ti", "quadrupole_coupling_size_MHz": 29.2, "highest_NQR_line_MHz": 6.03}, "Al": {"Vzz_1e21_V_per_m2": -0.26, "asymmetry": 0.0, "Vzz_axis": "along c", "isotope": "27Al", "quadrupole_coupling_size_MHz": 0.913, "highest_NQR_line_MHz": 0.274}, "N": {"Vzz_1e21_V_per_m2": -0.53, "asymmetry": 0.0, "isotope": "14N", "quadrupole_coupling_size_MHz": 0.263, "highest_NQR_line_MHz": 0.197}}}, "structure": {"cell": {"a": 5.778, "c": 4.707}, "sites": [["Ti", "6i", 0.168, 0.832, 0.2559], ["Al", "2d", "1/3", "2/3", 0.7551], ["N", "1a", 0, 0, 0]], "relaxed_in": "r²SCAN", "starting_structure": "a guess, made by putting other elements into another crystal's structure, and relaxing or resizing it with learned potentials"}, "ground_state": {"method": "r²SCAN", "program": "dft", "energy_above_hull_meV_per_atom": 8, "magnetic_order": "antiferromagnetic", "kind_of_order_is_decided_in_this_method": false}, "notes_on_the_results": {"notes": ["By Löwdin's projections, Al's p orbital along the axis of Vzz holds 0.98 electrons, and the two across it 0.93 each on average. These counts move charge from anions to cations, so they compare only between sites with like neighbours, and to about 0.03 electron. In our tests an imbalance of under 0.2 electron followed the gradient poorly.", "At Ti and N, a coarser mesh of k-points may change the gradient by up to a quarter, or by 0.04 × 10²¹ V/m² where it is small.", "The remaining notes are on the crystal's structure and ground state.", "The magnetic order is undecided, since the lowest states are too close to rank with confidence. Only some starts reach its moments, and DFT often gives such a metal moments that the real one lacks, so this one's may not be real."]}, "run_times": {"this_property": ["r²SCAN single point with electric field gradients, 2 runs (18 atoms, spin-polarised): 17 s (450 k-points) and 27 s (847 k-points) on 16 vCPUs (AMD EPYC).", "r²SCAN single point (18 atoms, 450 k-points, spin-polarised): 27 s on 16 vCPUs (AMD EPYC).", "Together these used 19 vCPU-minutes."]}}